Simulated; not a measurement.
{"formula": "BaMg2H6", "space_group": "P4/mmm", "property": "effective masses", "method": {"name": "r²SCAN without spin–orbit coupling or phonons, as the bare bands' conductivity masses, averaged over each edge's carriers at 300 K", "program": "The DFT code and BoltzTraP2 26.3.1", "known_error": "In our tests against HSE06 with spin–orbit coupling, r²SCAN's mean masses were 8% off for the electrons of 12 semiconductors and 13% off for the holes of nine, which were mostly too light."}, "notes": ["A carrier's mass is the harmonic mean over directions.", "The distance to the next band is the least at one k-point, among the states within 0.1 eV of the edge.", "The remaining notes are on the crystal's structure and ground state.", "The gap in r²SCAN is typically 20 to 30% too narrow, by our tests."], "values": {"electron_mass_mₑ": 0.41, "electron_masses_by_direction_mₑ": {"in the ab plane": 0.38, "along c": 0.49}, "electron_density_of_states_mass_mₑ": 0.4, "effective_density_of_conduction_states_at_300_K_per_cm3": 6.5e+18, "conduction_bottom_at": "M", "distance_to_the_next_conduction_band_eV": 1.02, "hole_mass_mₑ": 0.72, "hole_masses_by_direction_mₑ": {"in the ab plane": 0.51, "along c": 5.4}, "hole_density_of_states_mass_mₑ": 1.3, "effective_density_of_valence_states_at_300_K_per_cm3": 3.7e+19, "valence_top_at": "Γ", "distance_to_the_next_valence_band_eV": 0.59}, "structure": {"cell": {"a": 3.873, "c": 8.284}, "sites": [["Ba", "1a", 0, 0, 0], ["Mg", "2h", 0.5, 0.5, 0.283], ["H", "1c", 0.5, 0.5, 0], ["H", "1d", 0.5, 0.5, 0.5], ["H", "4i", 0, 0.5, 0.226]], "relaxed_in": "r²SCAN", "starting_structure": "a calculated one, made by putting other elements into a structure from the Materials Project or the Crystallography Open Database and relaxing it with the learned potential PET-OMat"}, "ground_state": {"method": "r²SCAN", "program": "dft", "energy_above_hull_meV_per_atom": 36, "magnetic_order": "none"}, "run_times": {"this_property": ["r²SCAN single point with band energies, 3 runs (9 atoms, 72 k-points): from 7 s (bands at 40 k-points) to 16 s (bands at 167 k-points) on 4 vCPUs (Intel Xeon), summing to 31 s.", "r²SCAN single point with band energies, 3 runs (9 atoms, 72 k-points): from 4 s to 10 s (both of those: bands at 320 k-points) on 16 vCPUs, summing to 20 s.", "BoltzTraP2, band interpolation and Boltzmann transport (9 atoms, 2 bands, 460 irreducible k-points): 16 s on 4 vCPUs (AMD EPYC).", "Together these used 8.5 vCPU-minutes."]}}